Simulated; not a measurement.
{"material": "amorphous Ta₃₈Ti₃₇Ni₂₅", "nominal_atomic_percent": {"Ni": 25.0, "Ta": 38.0, "Ti": 37.0}, "how_its_cells_were_made": "The learned potential PET-MAD-S 1.6 cooled 6 melts of about 100 atoms (starting temperature 2000 to 2500 K) at 16 to 19 K/ps, with its pressure corrected to DFT's, to 45% of their starting temperature, and then to 300 K in a few ps. VASP, in r²SCAN at one k-point, without spin, then relaxed each glass's atoms and volume at 0 K. So fast a quench leaves more disorder than a real glass has, and the composition may really crystallise or unmix.", "cell": "Number 3 of 6. One cell's values scatter about the glass's.", "atoms_in_the_cell": {"Ni": 25, "Ta": 38, "Ti": 37}, "structure": {"method": "A learned potential's quench, relaxed in r²SCAN by VASP.", "cubic_cell_side_angstrom": 11.673, "positions_angstrom": {"Ni": [[11.02, 7.25, 5.19], [0.17, 0.53, 9.25], [4.44, 3.2, 2.11], [10.45, 10.01, 9.17], [1.59, 2.48, 6.58], [1.55, 6.82, 1.55], [10.39, 1.15, 3.29], [1.22, 9.77, 8.81], [4.24, 7.79, 10.57], [4.75, 1.52, 9.04], [8.62, 8.36, 7.97], [7.82, 9.2, 1.64], [2.43, 10.16, 3.52], [4.85, 5.59, 0.83], [2.01, 8.65, 11.2], [10.89, 6.47, 2.51], [6.36, 1.33, 2.66], [3.13, 4.27, 5.85], [9.62, 3.27, 6.34], [8.28, 6.92, 2.63], [11.52, 1.48, 11.59], [9.47, 5.95, 6.93], [9.34, 1.64, 8.3], [9.63, 7.76, 0.65], [7.53, 9.13, 4.08]], "Ta": [[9.53, 0.43, 10.37], [1.3, 7.9, 3.75], [5.46, 10.36, 2.89], [11.34, 10.48, 4.1], [7.11, 2.28, 10.19], [8.51, 11.25, 3.29], [2.33, 4.49, 1.43], [3.96, 8.27, 4.6], [9.42, 9.6, 5.78], [1.89, 7.4, 8.75], [2.31, 6.62, 6.13], [7.49, 11.67, 0.7], [11.38, 5.76, 0.17], [6.69, 5.03, 3.24], [5.66, 9.6, 0.21], [9.37, 0.78, 5.76], [3.77, 5.69, 3.41], [0.16, 4.93, 6.49], [3.67, 10.28, 10.04], [9.83, 3.61, 10.73], [11.53, 5.44, 9.12], [1.55, 0.5, 5.14], [9.73, 5.07, 4.22], [3.97, 8.68, 7.56], [6.63, 3.22, 1.0], [4.2, 3.58, 10.82], [11.36, 2.73, 4.76], [6.96, 6.42, 7.87], [4.91, 0.9, 0.22], [5.21, 5.98, 5.77], [6.63, 0.2, 5.18], [6.89, 7.09, 0.2], [9.26, 1.9, 1.21], [8.82, 5.04, 1.19], [0.81, 0.44, 2.24], [7.4, 4.3, 5.9], [1.13, 3.5, 10.82], [5.34, 11.15, 7.66]], "Ti": [[0.85, 5.15, 3.8], [2.49, 5.97, 10.89], [8.0, 6.99, 5.24], [4.47, 6.08, 8.95], [8.49, 9.36, 10.7], [9.88, 8.53, 3.13], [2.5, 1.36, 9.86], [3.63, 7.95, 1.5], [8.22, 10.83, 7.9], [11.4, 3.43, 1.87], [9.07, 6.56, 9.95], [6.27, 8.65, 9.3], [5.47, 3.89, 7.95], [11.34, 8.22, 10.53], [4.03, 1.8, 6.48], [8.68, 4.14, 8.37], [6.57, 11.35, 9.93], [0.55, 9.11, 1.51], [1.53, 9.33, 6.19], [6.84, 4.89, 10.3], [2.42, 11.63, 7.66], [11.33, 11.24, 7.16], [0.79, 10.93, 11.16], [3.04, 10.68, 1.22], [3.93, 0.88, 3.17], [5.98, 7.62, 2.88], [7.08, 1.78, 7.33], [6.34, 9.03, 6.17], [5.26, 3.13, 4.52], [2.5, 4.11, 8.37], [11.57, 2.65, 8.25], [8.16, 2.63, 3.75], [3.97, 10.81, 5.44], [2.33, 2.96, 3.91], [10.14, 10.65, 1.07], [11.01, 7.85, 7.57], [2.51, 1.81, 0.91]]}}, "density": {"method": "The volume that VASP's r²SCAN gave after the learned potential's quench.", "known_error": "Against 31 measured amorphous metals it was 3% high on average, and its root-mean-square error in a change was 9%.", "g_per_cm3": 10.6}, "resistivity": {"method": "Calculated by the Kubo–Greenwood formula, in r²SCAN without spin, by our plane-wave PAW DFT code, at 500 eV on a shifted 3×3×3 mesh. The formula's delta function is broadened to a half-width of 0.1 eV at 1/e of its height. The conductivity is averaged over the axes. The structure is VASP's relaxed one, with no thermal motion, so the temperature enters only by the Fermi function. Spin–orbit coupling, localisation beyond the cell, and a real sample's impurities, voids and surfaces are left out.", "known_error": "It narrowly missed our bar on 93 measured amorphous metals with under 40% of Mn, Fe and Co. It was about 10% low on average, and the root-mean-square error of the logarithm was 26% (32% among films), against 53% for one constant. By a split made afterwards, the 71 that are based on transition metals give 21% against 28%, with 83% of clearly different pairs in the right order, where our bar is 85%. All ten that measure over 300 µΩ cm came out at 0.4 to 0.7 of that. Only one of the 93 held nitrogen, and none was a boride or phosphide of an early transition metal.", "at_300_k_microohm_cm": 155.0, "at_other_broadenings_microohm_cm": {"0.05 eV": 160.0, "0.2 eV": 154.0, "0.4 eV": 150.0}, "notes_on_the_results": {"cautions": ["Among the checked alloys that were calculated at 100 to 200 µΩ cm, one constant did as well as this method (22%), so a small difference from another such alloy may not be real."]}}, "density_of_states": {"method": "Our sums over the same levels, in r²SCAN without spin, by our plane-wave PAW DFT code, each broadened by exp(−x²/s²) with s = 0.15 eV, and counting both spins.", "known_error": "It wasn't checked against measurements. A measured Sommerfeld coefficient is larger than the bare one, by the electrons' coupling to vibrations and spins.", "at_the_fermi_level_per_ev_and_atom": 0.97}, "run_times": ["r²SCAN ground state and Kubo–Greenwood sums in our DFT code (100 atoms): 383 s on 16 vCPUs (AMD EPYC)."]}